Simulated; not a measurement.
{"formula": "CaLaCuFeO6", "space_group": "Pc", "property": "electric field gradients and quadrupole couplings", "method": {"name": "r²SCAN+U (U = 3 eV on Cu and 2.5 eV on Fe)", "program": "dft", "known_error": "In our tests on 74 crystals, none a known magnet or with a U, 83 quadrupole couplings lay typically 10% from the measured ones, but small ones can be far off, and in four salts with nearly degenerate d orbitals Fe's Mössbauer splittings were mostly 1.6 to 3 times too large."}, "notes": ["The gradients are those of the magnetic state, whose order, uneven filling of the orbitals or slight distortion can give a site a gradient or an asymmetry that the structure's symmetry forbids.", "The remaining notes are on the crystal's structure and ground state.", "r²SCAN+U can choose the wrong magnetic order, or give one to a crystal that really has none."], "caution": "Some of these results are doubtful; see the notes after them.", "values": {"sites": null}, "structure": {"cell": {"a": 5.422, "b": 5.425, "c": 9.363, "beta": 125.32}, "sites": [["Ca", "2a", 0, 0.2105, 0], ["La", "2a", 0.4886, 0.2743, 0.5005], ["Cu", "2a", 0.7416, 0.2518, 0.2497], ["Fe", "2a", 0.2428, 0.2504, 0.7508], ["O", "2a", 0.0584, 0.0233, 0.2824], ["O", "2a", 0.4113, 0.4708, 0.2116], ["O", "2a", 0.4825, 0.0328, 0.7191], ["O", "2a", 0.5595, 0.2594, -0.0058], ["O", "2a", 0.9388, 0.2359, 0.5062], ["O", "2a", 1.0026, 0.459, 0.7887]], "relaxed_in": "r²SCAN+U (U = 3 eV on Cu and 2.5 eV on Fe)", "starting_structure": "a calculated one from the Materials Project"}, "ground_state": {"method": "r²SCAN+U", "program": "dft", "energy_above_hull_meV_per_atom": 47, "magnetic_order": "ferrimagnetic"}, "notes_on_the_results": {"notes": ["The gradients are for atoms at rest. Vzz is the tensor's principal value of largest size, in 10²¹ V/m², and η its asymmetry. C_Q is the size of eQVzz/h, for ⁶³Cu, which has spin 3/2 and Q = −220 mb (Stone, IAEA, INDC(NDS)-0833, 2021). A site's number counts its element's sites in the structure's order. None is given as a value, since a gradient at Cu didn't settle.", "The gradient at Cu didn't settle, since its Vzz of about −0.33 changes by 0.13 on a coarser mesh of k-points.", "Vzz at other sites: Ca −1.92, La −8.91, Fe −0.28 (with η = 0.82, so of unsure sign), O1 +11.6, O2 +11.6, O3 +11.6, O4 +11.5, O5 +11.6, O6 +11.6. Vzz at Fe is unsure, since it changes much with the k-points.", "At another element's site that isn't called unsure, a coarser mesh of k-points may change the gradient by up to a quarter, or by 0.04 × 10²¹ V/m² where it is small.", "The remaining notes are on the crystal's structure and ground state.", "The electrons with a U may settle in several states, and this is the lowest that a search found in this cell.", "The crystal comes out as a metal with its U, which suits insulators: a U favours moments, and an order of charges or orbitals that would open a gap can be missed."]}, "run_times": {"this_property": ["r²SCAN+U single point with electric field gradients, 2 runs (20 atoms, spin-polarised): 2.2 min (392 k-points) and 4.0 min (840 k-points) on 16 vCPUs (AMD EPYC)."]}}